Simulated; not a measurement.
{"formula": "Ni2CoTe2", "space_group": "Ibam", "property": "relaxed structure and formation energy", "method": {"name": "r²SCAN", "program": "dft", "known_error": "On compounds other than oxides and halides in our tests, it missed measured formation enthalpies by 0.06 eV per atom and volumes by 1.6% on average. Its competing phases and elements may have used any of our builds. Put on one zero, their energies agreed within 0.13 meV per atom in nine of ten, but about one magnetic run in fifty ended in another state."}, "notes": ["A learned potential took the relaxation's first steps, and DFT finished it. No distortion of lower symmetry was looked for, except any that an order of spins or orbitals brings, so the crystal may be unstable against one.", "The values with spin–orbit coupling rest on a further run, with no atom moved. All the others leave it out.", "The hull is built from a list of measured and predicted phases of these elements, in the same method. Most of those were relaxed by a learned potential and then loosely by DFT, which in a few left the potential's cell as it was.", "In our tests the cohesive energies of 22 transition metals missed by 0.4 eV per atom on average, and a compound carries its elements' errors in proportion.", "The states at the Fermi level are averaged over about 0.1 eV.", "The formation energy is relative to ferromagnetic fcc Ni, ferromagnetic fcc Co (lower in r²SCAN than its usual form) and trigonal Te.", "Our list of phases has no other structure of this formula, so none was compared."], "values": {"formation_energy_eV_per_atom": -0.016, "energy_above_hull_meV_per_atom": 145, "cohesive_energy_eV_per_atom": 3.73, "band_gap_eV": 0.0, "states_at_fermi_level_per_eV_per_atom": 0.45, "unenhanced_sommerfeld_coefficient_mJ_per_K2_per_mol_of_atoms": 1.06, "density_g_per_cm3": 8.85, "volume_Å3_per_atom": 16.19, "magnetic_order": "none", "formation_energy_with_spin_orbit_eV_per_atom": -0.006, "band_gap_with_spin_orbit_eV": 0.0, "states_at_fermi_level_with_spin_orbit_per_eV_per_atom": 0.46, "dimensions_of_bonding": 3, "is_polar": false, "nearest_neighbours_Å": {"Co–Te": 2.46, "Ni–Te": 2.48}, "neighbours": {"Ni": "5 Te at 2.48 to 2.69 Å, 2 Co at 2.69 Å and 1 Ni at 2.88 Å", "Co": "4 Te at 2.46 Å, 2 Co at 2.59 Å and 4 Ni at 2.69 Å [CoTe₄ tetrahedron, angles 105 to 116°]", "Te": "2 Co at 2.46 Å and 5 Ni at 2.48 to 2.69 Å"}, "lowest_mixture_of_other_formulas": [{"formula": "Ni3Te4", "space_group": "Fd-3m", "share_of_atoms": 0.7, "formation_energy_eV_per_atom": -0.221, "structure_is_by_analogy": true}, {"formula": "Co3Ni", "space_group": "P6_3/mmc", "share_of_atoms": 0.2, "formation_energy_eV_per_atom": -0.021, "structure_is_from": "the Materials Project"}, {"formula": "CoNi", "space_group": "Pmma", "share_of_atoms": 0.1, "formation_energy_eV_per_atom": -0.024, "structure_is_from": "our own calculations"}], "energy_above_that_mixture_meV_per_atom": 145}, "structure": {"cell": {"a": 5.989, "b": 10.437, "c": 5.179}, "sites": [["Ni", "8j", 0.1532, 0.3934, 0], ["Co", "4a", 0, 0, 0.25], ["Te", "8j", 0.2436, 0.1432, 0]], "relaxed_in": "r²SCAN", "before_relaxation": {"source": "a calculated one from the Alexandria database", "space_group": "Ibam", "cell": {"a": 6.033, "b": 10.527, "c": 5.183}, "sites": [["Ni", "8j", 0.1477, 0.3966, 0], ["Co", "4a", 0, 0, 0.25], ["Te", "8j", 0.2396, 0.1458, 0]]}}, "notes_on_the_results": {"notes": ["Through its 5 Te, Ni shares edges with 7 Ni and 2 Co, and corners with 6 Ni (Ni–Te–Ni 111 to 178°) and 6 Co. Through its 4 Te, Co shares edges with 4 Ni and 2 Co, and corners with 12 Ni.", "The relaxed crystal is itself among the listed phases, one built by analogy.", "No lower state came from starting with parallel or opposed spins."]}, "run_times": {"relaxation_and_ground_state": ["The learned potential PET-OMat, first guess at the structure, which DFT may not use (10 atoms): 11 s on 4 vCPUs (AMD EPYC).", "r²SCAN single point, 10 runs (10 atoms): from 21 s (300 k-points, light settings) to 84 s (300 k-points, spin-polarised, light settings) on 4 vCPUs (Intel Xeon), summing to 7.3 min.", "r²SCAN single point, 7 runs (20 atoms, spin-polarised, light settings): from 44 s (150 k-points) to 2.5 min (192 k-points) on 16 vCPUs (Intel Xeon), summing to 9.1 min.", "r²SCAN relaxation, 8 runs: from 22 s (10 atoms, 240 k-points, 7 steps) to 2.3 min (20 atoms, 108 k-points, spin-polarised, 10 steps) on 16 vCPUs (Intel Xeon), summing to 8.8 min.", "r²SCAN single point, with its SCF unconverged, 2 runs (10 atoms, spin-polarised, light settings): 7.6 min (240 k-points) and 7.7 min (256 k-points) on 4 vCPUs (Intel Xeon).", "r²SCAN single point, 2 runs (10 atoms, spin-polarised, light settings): 1.7 min (240 k-points) and 4.0 min (256 k-points) on 16 vCPUs (Intel Xeon).", "r²SCAN single point with band energies (10 atoms, 300 k-points, bands at 258 k-points): 23 s on 16 vCPUs (Intel Xeon).", "r²SCAN single point with density of states (10 atoms, 135 k-points, 1,080-point k-mesh for the density of states): 21 s on 16 vCPUs (Intel Xeon).", "r²SCAN+SOC single point with density of states (10 atoms, 135 k-points, 1,080-point k-mesh for the density of states): 62 s on 16 vCPUs (Intel Xeon).", "Together these used 8.3 vCPU-hours."]}}